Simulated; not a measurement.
{"series": "Selective deposition: each precursor, with no inhibitor, on two surfaces. The first is bare Cu(111), and the second is hydroxylated wurtzite ZnO(0001), with 5.6 bridging OH per nm²", "what_changes": "the precursor", "about": "These values are gathered from the members' own records, and the series may have further members that aren't given here. A pair of members is compared in the methods that have both. The methods disagree on it if two put it in opposite orders, each by more than any stated margin, and it's otherwise too close to tell if one is within that margin. Signs are counted likewise. A percentage is null where the mean size is within the margin. Agreement between methods doesn't show that they're right.", "quantities": [{"quantity": "log₁₀ of the precursor's uptake on the first surface over that on the second, at 250 °C", "methods_and_checks": ["Plane-wave PAW DFT, on periodic slabs. Learned potentials quenched any glass and proposed the poses and paths, and r²SCAN+rVV10 refined the lowest, so it gives the structures, bond lengths and charges. The other functionals' energies are single points on those structures, with hybrids only where the slab has a gap. A lower pose or path may exist, and only a few sorts of first reaction were searched. Rates are by transition-state theory, with the precursor at 10 Pa, and some vibrations only estimated. They can't exceed the collisions, so methods that reach that limit agree whatever their barriers. The precursor's uptake is how often an empty site gains it for at least a second. Where the bound molecule stays that long, every collision is assumed to count, less any that a calculated saddle before that state turns back. Otherwise it's the collisions times the chance of its likeliest reaction that leaves its central atom there. It has a range where a product can fall back or carry that atom off, or where the whole molecule, if it ignored its neighbours, would fill most sites but leaves within a second, as the further step that uses that state up takes a second or no time. Where r²SCAN+rVV10 has a by-product leave within that second, its calculated exit is the further step, and gives no range. A method that gives a member such a range has no value for it, so the tallies leave it out, and can overstate the agreement. An H that splits off on a metal is assumed not to return. rev-vdW-DF2 and optB88-vdW are close kin, so their agreement shows little. A star marks what is bound to the surface, and ·H a molecule or ligand that has taken up a hydrogen. This method's transition states missed our check against measurements: r²SCAN+rVV10 put 18 of 19, mostly of small molecules on silicon and metals, lower against the gas than experiments do, and was off by 0.38 eV on average (76% of their mean size, or 3.7 decades in a rate at 250 °C), and rev-vdW-DF2 by 0.30 eV (59%). A second check judged r²SCAN+rVV10's mean errors by pass marks that we fixed beforehand. Its measurements are mostly of small molecules, and its desorptions mostly of weakly bound ones, near 200 K. The 55 free-energy barriers to desorption from metals were 22% off, mostly too high, which passes, but is no better than guessing one value for all (rev-vdW-DF2 was 30% off, mostly too low, and misses). Without Au and Ag r²SCAN+rVV10's error is 32%, which would miss. The 31 on bare oxides and graphite were 18% off, which passes (rev-vdW-DF2 was 29% off, and misses). The 20 prefactors of desorption were 1.5 decades off, mostly too high, which only just passes, but is no better than guessing one value for all. The 16 free-energy barriers to a first reaction on metals were 26% off, mostly too low, which misses (rev-vdW-DF2 was 26% off, mostly too low, and misses). The 14 free-energy barriers to a layer's decomposition on metals were 51% off, mostly too high, which misses, and is no better than guessing one value for all (rev-vdW-DF2 was 50% off, and misses). The worst was four times too high, in a perfect layer that left its fragments no free site, and 3 more layers gave no value. The 10 chances that a precursor reacts at a collision were 4.2 decades off, too high in 8, which misses, and is no better than guessing one value for all (rev-vdW-DF2 was 4.0 decades off, too high in 8, and misses). About half of those references are our estimates from the dose that saturates a face, whereas the calculation is for its best site. The 12 chances that H₂ or CH₄ reacts at a collision with a metal were 1.6 decades off, too high in 12, which passes (rev-vdW-DF2 was 1.0 decades off, too high in 10, and passes). The 43 full layers' densities were 27% off, which misses. On metals the outcome was right for 42 of 43 molecules that react on heating, and 18 of 27 that leave whole, which misses. Another 5 of its slowest cases hadn't ended. No rate was checked for a precursor of Mo, Ru or Hf, on a native oxide, or for any precursor on a layer. Such calculations failed our test of whether they predict a measured selectivity. A kinetic rule, which we fixed beforehand, turned their energies into a call of growth on one surface, on the other, or with no selectivity. It was right for 22 of 50 published cases (44%), where always saying “no selectivity” is right for 25. Of the 25 selective cases it got 6 and had 3 backwards, and it called 9 of the other 25 selective. Where all the functionals agreed it was right for 19 of 38. On 24 further cases it got 11, as does that same guess. This tests the slabs, the energies and that rule together, and says nothing of any one energy's accuracy. The simpler comparisons of rates that are given here weren't tested themselves, and neither they nor the methods' agreement should be read as a forecast of whether or where a film grows. Each surface is one small, ideal patch, which is taken to stay as it is. A rate is that of the most reactive site that was found, however scarce, so a face with few such sites can seem as reactive as one with many. Steps, grain boundaries, dirt, later reactions, the precursor's decomposition in the gas and the growth of nuclei are left out, so a ratio of first steps' rates isn't a film's selectivity."], "members": [{"member": "Hf(NEtMe)₄ [tetrakis(ethylmethylamido)hafnium]", "note": "By r²SCAN+rVV10, on Cu(111) the precursor is taken up by reacting (Hf(NEtMe)₄ → C₁₂H₃₁HfN₄* + H*, by C–H scission), at about 10^4 s⁻¹. On Cu(111) that holds only if the H that it loses doesn't return. On ZnO the precursor binds by 3.3 eV and stays, and is assumed to be taken up at every collision, which is an upper limit, as any barrier on its way in is left out. On ZnO the face has to rearrange to reach its bound state. Its calculated uptake is within tenfold on the two by all 3 methods. It's over 1 s⁻¹ on both by all 3 methods. Its binding on ZnO has these doubts. The face has rearranged under the bound molecule, in that 6 of its Zn–O bonds parted. The binding includes that, and no barrier to it was searched for.", "r²SCAN+rVV10": 0.0, "rev-vdW-DF2": -0.4, "optB88-vdW": 0.0}, {"member": "HfCl₄ [hafnium tetrachloride]", "note": "By r²SCAN+rVV10, on Cu(111) the precursor is taken up by reacting (HfCl₄ → HfCl₃* + Cl*), at about 10^-1 s⁻¹, or at about 10^4 s⁻¹ if that product, which can fall back, is used up at once. On ZnO the precursor binds by 3.8 eV and stays, and is assumed to be taken up at every collision, which is an upper limit, as any barrier on its way in is left out. On ZnO the face has to rearrange to reach its bound state. Its calculated uptake is left undecided between the two by all 3 methods. Its binding on ZnO has these doubts. The face has rearranged under the bound molecule, in that 7 of its Zn–O and 1 of its O–H bonds parted. The binding includes that, and no barrier to it was searched for."}, {"member": "HfCp(NMe₂)₃ [(cyclopentadienyl)tris(dimethylamido)hafnium]", "note": "By r²SCAN+rVV10, on Cu(111) the precursor is taken up by reacting (HfCp(NMe₂)₃ → C₁₁H₂₂HfN₃* + H*, by C–H scission), at about 10^4 s⁻¹. On Cu(111) that holds only if the H that it loses doesn't return, which is unlikely unless it reacts further, as the step is uphill in free energy even with that H gone as H₂. On ZnO the precursor is taken up by reacting (O–H* + HfCp(NMe₂)₃ → O–Hf(C₅H₅)(NMe₂)₂* + HNMe₂), at about 10^4 s⁻¹. Its calculated uptake is within tenfold on the two by r²SCAN+rVV10 and optB88-vdW, but at least tenfold faster on ZnO by rev-vdW-DF2. It's over 1 s⁻¹ on both by all 3 methods. Its binding on Cu(111) has these doubts. The bound molecule comes within 2.3 Å of its periodic image, so its energy includes that contact. Its binding on ZnO has these doubts. The face has rearranged under the bound molecule, in that 5 of its Zn–O bonds parted. The binding includes that, and no barrier to it was searched for. The bound molecule has a bond far longer than in the gas (Hf–N, by 22%), so it's only loosely called whole. The lowest pose, at -2.43 eV in r²SCAN+rVV10, has one of the molecule's own bonds open. It isn't taken as the bound molecule, as a reaction's path opens such a bond on its way. That can be easy, and a molecule that settles in that pose is held more firmly, and may face higher barriers, than is given. Its reaction on ZnO has these doubts. A path with a saddle 0.18 eV lower was passed over, for its poorer product or its other stages.", "r²SCAN+rVV10": -0.1, "rev-vdW-DF2": -2.5, "optB88-vdW": -0.8}], "agreement": {"margin": 1.0, "all methods": {"on_each_member's_sign": {"agree": 0, "disagree": 0, "too_close_to_tell": 2}, "on_each_pair's_order": {"agree": 0, "disagree": 0, "too_close_to_tell": 1}}, "rev-vdW-DF2 against r²SCAN+rVV10": {"on_each_member's_sign": {"agree": 0, "disagree": 0, "too_close_to_tell": 2}, "on_each_pair's_order": {"agree": 0, "disagree": 0, "too_close_to_tell": 1}, "mean_difference": -1.4, "mean_absolute_difference_as_percent_of_the_mean_size": null, "mean_absolute_difference_in_changes_between_members_as_percent_of_their_mean_size": null}, "optB88-vdW against r²SCAN+rVV10": {"on_each_member's_sign": {"agree": 0, "disagree": 0, "too_close_to_tell": 2}, "on_each_pair's_order": {"agree": 0, "disagree": 0, "too_close_to_tell": 1}, "mean_difference": -0.35, "mean_absolute_difference_as_percent_of_the_mean_size": null, "mean_absolute_difference_in_changes_between_members_as_percent_of_their_mean_size": null}}}, {"quantity": "the precursor's binding energy on the first clean surface less that on the second, in eV, which is negative where the first binds it more strongly", "methods_and_checks": ["Plane-wave PAW DFT, on periodic slabs. Learned potentials quenched any glass and proposed the poses and paths, and r²SCAN+rVV10 refined the lowest, so it gives the structures, bond lengths and charges. The other functionals' energies are single points on those structures, with hybrids only where the slab has a gap. A lower pose or path may exist, and only a few sorts of first reaction were searched. This method's transition states missed our check against measurements: r²SCAN+rVV10 put 18 of 19, mostly of small molecules on silicon and metals, lower against the gas than experiments do, and was off by 0.38 eV on average (76% of their mean size, or 3.7 decades in a rate at 250 °C), and rev-vdW-DF2 by 0.30 eV (59%). A second check judged r²SCAN+rVV10's mean errors by pass marks that we fixed beforehand. Its measurements are mostly of small molecules, and its desorptions mostly of weakly bound ones, near 200 K. The 55 free-energy barriers to desorption from metals were 22% off, mostly too high, which passes, but is no better than guessing one value for all (rev-vdW-DF2 was 30% off, mostly too low, and misses). Without Au and Ag r²SCAN+rVV10's error is 32%, which would miss. The 31 on bare oxides and graphite were 18% off, which passes (rev-vdW-DF2 was 29% off, and misses). The 20 prefactors of desorption were 1.5 decades off, mostly too high, which only just passes, but is no better than guessing one value for all. The 16 free-energy barriers to a first reaction on metals were 26% off, mostly too low, which misses (rev-vdW-DF2 was 26% off, mostly too low, and misses). The 14 free-energy barriers to a layer's decomposition on metals were 51% off, mostly too high, which misses, and is no better than guessing one value for all (rev-vdW-DF2 was 50% off, and misses). The worst was four times too high, in a perfect layer that left its fragments no free site, and 3 more layers gave no value. The 10 chances that a precursor reacts at a collision were 4.2 decades off, too high in 8, which misses, and is no better than guessing one value for all (rev-vdW-DF2 was 4.0 decades off, too high in 8, and misses). About half of those references are our estimates from the dose that saturates a face, whereas the calculation is for its best site. The 12 chances that H₂ or CH₄ reacts at a collision with a metal were 1.6 decades off, too high in 12, which passes (rev-vdW-DF2 was 1.0 decades off, too high in 10, and passes). The 43 full layers' densities were 27% off, which misses. On metals the outcome was right for 42 of 43 molecules that react on heating, and 18 of 27 that leave whole, which misses. Another 5 of its slowest cases hadn't ended. No rate was checked for a precursor of Mo, Ru or Hf, on a native oxide, or for any precursor on a layer. These are calculated steps on ideal slabs, and no forecast of whether or where a film grows, even where the methods agree. A rule that we built on such steps called 22 of 50 published cases of selective deposition rightly (44%), where always saying “no selectivity” gets 25."], "members": [{"member": "Hf(NEtMe)₄ [tetrakis(ethylmethylamido)hafnium]", "note": "Its binding on ZnO has these doubts. The face has rearranged under the bound molecule, in that 6 of its Zn–O bonds parted. The binding includes that, and no barrier to it was searched for.", "r²SCAN+rVV10": 1.41, "rev-vdW-DF2": 1.41, "optB88-vdW": 1.7}, {"member": "HfCl₄ [hafnium tetrachloride]", "note": "Its binding on ZnO has these doubts. The face has rearranged under the bound molecule, in that 7 of its Zn–O and 1 of its O–H bonds parted. The binding includes that, and no barrier to it was searched for.", "r²SCAN+rVV10": 2.59, "rev-vdW-DF2": 2.63, "optB88-vdW": 2.76}, {"member": "HfCp(NMe₂)₃ [(cyclopentadienyl)tris(dimethylamido)hafnium]", "note": "Its binding on Cu(111) has these doubts. The bound molecule comes within 2.3 Å of its periodic image, so its energy includes that contact. Its binding on ZnO has these doubts. The face has rearranged under the bound molecule, in that 5 of its Zn–O bonds parted. The binding includes that, and no barrier to it was searched for. The bound molecule has a bond far longer than in the gas (Hf–N, by 22%), so it's only loosely called whole. The lowest pose, at -2.43 eV in r²SCAN+rVV10, has one of the molecule's own bonds open. It isn't taken as the bound molecule, as a reaction's path opens such a bond on its way. That can be easy, and a molecule that settles in that pose is held more firmly, and may face higher barriers, than is given.", "r²SCAN+rVV10": 0.94, "rev-vdW-DF2": 1.06, "optB88-vdW": 1.2}], "agreement": {"margin": 0.05, "all methods": {"on_each_member's_sign": {"agree": 3, "disagree": 0}, "on_each_pair's_order": {"agree": 3, "disagree": 0}}, "rev-vdW-DF2 against r²SCAN+rVV10": {"on_each_member's_sign": {"agree": 3, "disagree": 0}, "on_each_pair's_order": {"agree": 3, "disagree": 0}, "mean_difference": 0.0533, "mean_absolute_difference_as_percent_of_the_mean_size": 3.2, "mean_absolute_difference_in_changes_between_members_as_percent_of_their_mean_size": 7.3}, "optB88-vdW against r²SCAN+rVV10": {"on_each_member's_sign": {"agree": 3, "disagree": 0}, "on_each_pair's_order": {"agree": 3, "disagree": 0}, "mean_difference": 0.24, "mean_absolute_difference_as_percent_of_the_mean_size": 14.6, "mean_absolute_difference_in_changes_between_members_as_percent_of_their_mean_size": 7.3}}}]}